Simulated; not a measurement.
{"step": "Rh(cyclo[C(CHCH3)CHCHCHCH])* → Rh* + cyclo[C(CHCH3)CHCHCHCH]*", "face": "Rh(211)", "about": "Part of a network of reactions for the thermal atomic layer deposition of Rh on itself. The slab was cut from the crystal at rev-vdW-DF2's lattice (a = 3.811 Å), and is 8.4 Å thick, with its lowest 50% of atoms held. It has (111) terraces three atoms wide, between (100) steps. In rev-vdW-DF2's tests of this slab with Cl, CO and an adatom, a finer k-mesh than the energies' moved an energy of adsorption by up to 0.02 eV (1.3%), a wider cell (where the site was the same) by 0.006 eV (0.4%), and more held layers by 0.03 eV (1.7%), where the percentages are of those energies' mean size. The clean slab has no moment in rev-vdW-DF2, but r²SCAN+rVV10 has a magnetic state that is 2 meV an atom lower, which isn't used.", "method": "Plane-wave PAW DFT in our DFT code. rev-vdW-DF2 made the structures and vibrations, from starts that learned potentials proposed, and r²SCAN+rVV10, optB88-vdW and RPBE are single points on those structures. optB88-vdW is close kin to rev-vdW-DF2, so their agreement shows little, and RPBE has no dispersion, so it binds large fragments too weakly. A star marks what is adsorbed. Each fragment is alone in its cell on a clean face, where a film that grows is crowded and rough. Energies are electronic, with no zero-point energy unless they say so. The slab is Rh72, with its lowest 36 atoms held, in a cell of 1.07 nm² by 25 Å, with a dipole correction. Its k-mesh is 2×2 shifted for structures and 3×3 for energies, which are extrapolated from a Gaussian smearing of 0.2 eV. Each energy had a search for lower electronic states. rev-vdW-DF2's also tested for a magnet, and the other methods have spin only where it found one. Wavenumbers are with the slab held still, so by the reduced mass the stretch of a bond to one of its atoms is too low, by up to about half where that atom is much the lighter. Reactants and products are each at their lowest found, and apart, from runs that aren't among those timed here. Atoms count as bonded within 1.22 times the sum of their covalent radii plus 0.1 Å, and hollows of different stacking aren't told apart.", "search": "The learned potential PET-MAD began 32 scans, and refined the lowest, which it also tried at 24 other places. Another learned potential climbed from 32 copies of the lowest tops. DFT tried 2 of the lowest paths, and a lower one may exist. Moves between sites and conformers are taken to be faster than the step. One calculator jumped between all these structures, which is the likely cause of any warning on its trajectory's energy.", "known_errors": ["Against 15 barriers of small molecules on Ru, Rh, Ir and NiAl, derived from measurements (three are those of functionals that match molecular beams, one of them RPBE), the mean absolute error was 0.41 eV (46% of the mean size) in rev-vdW-DF2, 0.50 (55%) in r²SCAN+rVV10, 0.35 (39%) in optB88-vdW and 0.16 (18%) in RPBE. On average rev-vdW-DF2 put the 7 from the gas 0.56 eV (77%) too low, the 5 splittings on the surface 0.29 eV (31%) too low and the 3 recombinations 0.28 eV (22%) too high. In rev-vdW-DF2, 29 differences between them of over 0.2 eV (0.87 on average) were 58% off, and 86% had the right sign. So rev-vdW-DF2 missed our pass mark (0.2 eV and 25%, with differences under 50% off and 85% right in sign). RPBE met it. Trends between faces are barely tested. No measured case had a halogen, a precursor or a large ligand, or was on Mo or a silicide.", "In all 26 whole reactions that were checked against tabulated enthalpies (of metal halides, carbonyls and RuO₄), all four methods put the way from the gaseous precursor to the film too far uphill, by a mean 1.6 to 1.9 eV a molecule (47% to 57% of the mean size). Their spread doesn't show this error, and how it's shared among the steps is unknown.", "A random 162 steps were searched again on PET-MAD alone, about three times as hard and from another seed. In rev-vdW-DF2 its top was over 0.1 eV lower (about 14% of a typical barrier) in 24, and that much higher in 11. Only 10 of the lower ones were converged saddles that lead to the products, and those were at most 0.5 eV lower.", "As a test of the program alone, VASP made r²SCAN+rVV10 single points on the same structures for 1099 steps of smaller fragments without spin. Its barriers differed from our DFT code's by a mean 0.004 eV (0.6% of their mean size), and by at most 0.03."], "outcome": "The top is a saddle that was converged on DFT's forces, with a negative curvature along its mode. DFT relaxations from its two sides gave the structures before and after it. Those could stop at 0.05 eV/Å, so either may be a shelf and no true minimum. The Rh–C distance is already 2.64 Å in the minimum before this saddle, which is past what counts as a bond. DFT also followed that first stretch, and its top lies 0.02 eV lower in rev-vdW-DF2.", "top_above_the_reactants_eV": {"rev-vdW-DF2": 0.47, "r²SCAN+rVV10": 0.48, "optB88-vdW": 0.46, "RPBE": 0.53, "range": "0.07 eV, 14% of their mean size (0.02 eV without RPBE)"}, "reaction_energy_eV": {"rev-vdW-DF2": 0.1, "r²SCAN+rVV10": 0.11, "optB88-vdW": 0.07, "RPBE": 0.23, "range": "0.16 eV, 125% of their mean size (0.04 eV without RPBE)", "signs": "agree"}, "rates": {"about": "By transition-state theory, at kT/h over the highest in free energy of the top and the two sides, with no tunnelling, diffusion or count of equivalent paths. Where two fragments meet, a constant is per site, and is to be multiplied by both coverages. The adsorbate's atoms vibrate harmonically on a rigid slab, with imaginary modes and those under 50 cm⁻¹ raised to that, which understates the entropy of what is loosely bound.", "°C": [200, 300, 400], "forward": {"rev-vdW-DF2_zero_point_change_to_the_top_eV": -0.04, "rev-vdW-DF2_prefactor_over_the_top_at_300_°C_per_s": "6.8e+12", "log10_rate_constant_per_s": {"rev-vdW-DF2": [8.1, 9.0, 9.6], "r²SCAN+rVV10": [8.1, 8.9, 9.5], "optB88-vdW": [8.3, 9.1, 9.7], "RPBE": [7.5, 8.5, 9.1], "range": [0.8, 0.6, 0.6], "range_without_RPBE": [0.2, 0.2, 0.2]}}, "backward": {"rev-vdW-DF2_zero_point_change_to_the_top_eV": -0.02, "rev-vdW-DF2_prefactor_over_the_top_at_300_°C_per_s": "4.6e+12", "log10_rate_constant_per_s": {"rev-vdW-DF2": [8.9, 9.6, 10.1], "r²SCAN+rVV10": [8.9, 9.6, 10.1], "optB88-vdW": [8.7, 9.4, 9.9], "RPBE": [9.6, 10.2, 10.6], "range": [0.9, 0.8, 0.7], "range_without_RPBE": [0.2, 0.2, 0.2]}}}, "in_rev-vdW-DF2": {"apart": {"Rh(cyclo[C(CHCH3)CHCHCHCH])*": "Rh to 5 Rh; C to 1 Rh (×5)", "Rh*": "Rh to 5 Rh", "cyclo[C(CHCH3)CHCHCHCH]*": "C to 1 Rh (×5)"}, "along_the_path": {"before": {"eV_against_the_top_on_the_structures_mesh": -0.13, "parting_Rh1–C13_Å": 2.64, "bonded": "Rh to 5 Rh; C to 1 Rh (×6)"}, "top": {"eV_against_the_top_on_the_structures_mesh": 0.0, "parting_Rh1–C13_Å": 2.89, "bonded": "Rh to 5 Rh; C to 1 Rh (×5)"}, "after": {"eV_against_the_top_on_the_structures_mesh": -0.14, "parting_Rh1–C13_Å": 3.09, "bonded": "Rh to 5 Rh; C to 1 Rh (×6)"}}, "at_the_top": {"bonds_to_the_slab_Å": {"Rh1–Rh(s)": [2.54, 2.55, 2.56, 2.61, 2.71], "C6–Rh(s)": [2.16], "C8–Rh(s)": [2.19], "C9–Rh(s)": [2.19], "C11–Rh(s)": [2.17], "C15–Rh(s)": [2.16]}, "own_bonds_Å": {"C2–C6": 1.51, "C6–C8": 1.43, "C8–C9": 1.46, "C9–C11": 1.44, "C11–C13": 1.46, "C8–C15": 1.49, "C13–C15": 1.45}, "bader_charge_e": -0.24, "bader_charges_e": {"Rh1": -0.03, "C2": 0.03, "C6": -0.07, "C8": -0.07, "C9": -0.09, "C11": -0.08, "C13": -0.1, "C15": -0.08}, "work_function_eV": {"clean": 5.15, "with_it": 4.25}, "d_band_centre_of_the_bonded_atoms_when_clean_eV": -1.73, "largest_move_of_a_slab_atom_Å": 0.16, "wavenumbers_cm-1": "9i 68 86 117 132 167 172 180 211 225 333 350 408 423 549 604 632 708 763 768 794 840 853 878 952 955 982 1005 1016 1052 1156 1208 1243 1279 1328 1340 1354 1410 1427 1453 2777 2901 2958 2997 3013 3063 3077 3113", "structure_Å": "Rh1 0.00 0.00 0.74; C2 7.26 1.15 2.93; H3 8.26 0.72 2.77; H4 7.05 1.12 4.02; H5 7.30 2.20 2.61; C6 6.22 0.35 2.17; H7 6.30 -0.74 2.28; C8 4.91 0.86 1.93; C9 4.47 2.24 2.12; H10 5.08 3.02 2.58; C11 3.04 2.29 1.99; H12 2.39 3.07 2.38; C13 2.57 0.95 1.67; H14 1.56 0.60 2.00; C15 3.70 0.05 1.59; H16 3.62 -1.00 1.87; Rh(s) -0.95 0.99 -1.40; Rh(s) 1.20 -0.77 -1.39; Rh(s) 1.49 1.79 -0.64; Rh(s) -0.24 -2.50 0.03; Rh(s) -2.30 -0.80 0.01; Rh(s) 6.08 0.89 0.09; Rh(s) 3.94 2.73 0.06; Rh(s) 3.61 0.08 -0.56"}}, "doubts": ["Some of these results are doubtful; see the notes after them."], "notes_on_the_results": {"doubts": ["Rh(cyclo[C(CHCH3)CHCHCHCH])* has a ring that lies on the slab, and holds its Rh by only one carbon, so it's well on the way to splitting."]}, "run_times": ["a search for a fragment's poses with the learned potential PET-MAD (88 atoms): 821 s on 16 vCPUs (AMD EPYC).", "a search for a step's saddles with the learned potential PET-MAD (88 atoms): 1,298 s on 16 vCPUs (AMD EPYC).", "rev-vdW-DF2 search for a saddle and its ends in our DFT code, with the learned potential PET-MAD choosing the steps, 2 runs (88 atoms): 1,017 to 1,649 s each on 16 vCPUs (Intel Xeon).", "rev-vdW-DF2 relaxation of a slab in our DFT code (72 atoms): 34 s on 16 vCPUs (AMD EPYC).", "rev-vdW-DF2 single point on a slab in our DFT code, with a search for lower electronic states, 3 runs (72 to 88 atoms): 25 to 423 s each on 16 vCPUs (AMD EPYC).", "r²SCAN+rVV10 single point on a slab in our DFT code, with a search for lower electronic states, 2 runs (72 to 88 atoms): 122 to 195 s each on 16 vCPUs (AMD EPYC).", "optB88-vdW single point on a slab in our DFT code, with a search for lower electronic states, 2 runs (72 to 88 atoms): 38 to 65 s each on 16 vCPUs (AMD EPYC).", "RPBE single point on a slab in our DFT code, with a search for lower electronic states, 2 runs (72 to 88 atoms): 29 to 67 s each on 16 vCPUs (AMD EPYC).", "searches for saddles and their ends with a learned potential, and not DFT (88 atoms): 22 s on one shared H100.", "rev-vdW-DF2 force constants of an adsorbate by finite differences in our DFT code, 3 runs (88 atoms): 568 to 1,109 s each on 16 vCPUs (AMD EPYC, Intel Xeon)."]}